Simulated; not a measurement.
{"formula": "Ba2(CN2)F2", "space_group": "P-3m1", "property": "band gap under pressure", "method": {"name": "r²SCAN, from cells of slightly less and more volume with the shape and atoms relaxed, at 0 K", "program": "dft", "known_error": "In our tests of r²SCAN on nine mostly stiff crystals without moments, the gap's dE/d ln V was on average 1.0 eV from the measured one and its dE/dP 7 meV per GPa, though a soft crystal's error per GPa can be many times that."}, "notes": ["The remaining notes are on the crystal's structure and ground state.", "The gap in r²SCAN is typically 20 to 30% too narrow, by our tests."], "caution": "Some of these results are doubtful; see the notes after them.", "values": {"gap_slope_with_pressure_meV_per_GPa": 47.0, "gap_slope_with_log_volume_eV": -2.58, "least_direct_gap_slope_with_log_volume_eV": -3.15, "hydrostatic_bulk_modulus_GPa": 54.9}, "structure": {"cell": {"a": 4.349, "c": 8.614}, "sites": [["Ba", "2d", "1/3", "2/3", 0.2908], ["C", "1a", 0, 0, 0], ["N", "2c", 0, 0, 0.143], ["F", "2d", "1/3", "2/3", 0.5984]], "relaxed_in": "r²SCAN", "starting_structure": "a calculated one, made by putting other elements into a structure from the Materials Project or the Crystallography Open Database and relaxing it with the learned potential PET-OMat"}, "ground_state": {"method": "r²SCAN", "program": "dft", "energy_above_hull_meV_per_atom": 6, "band_gap_eV": 3.83, "magnetic_order": "none"}, "notes_on_the_results": {"notes": ["With 2% less and more volume (steps of 0.02 in ln V), and the shape and atoms relaxed, the pressure changes by +1.15 and −1.04 GPa, which is a bulk modulus of 54.9 GPa. Each 1% of volume changes a by 0.36% and c by 0.27%.", "The r²SCAN gap changes by +51 meV when squeezed and by −52 meV when stretched, so dE/d ln V is −2.58 eV and dE/dP is 47.0 meV per GPa.", "The least direct gap changes by +63 meV when squeezed and by −63 meV when stretched, so its dE/d ln V is −3.15 eV and its dE/dP is 57.4 meV per GPa.", "In this method a strain lowers the structure's energy, so it is mechanically unstable, and these results are for it with its symmetry kept."]}, "run_times": {"this_property": ["r²SCAN relaxation in a fixed cell, 5 runs (7 atoms, 375 k-points): from 5 s (1 step) to 9 s (2 steps) on 16 vCPUs (AMD EPYC), summing to 38 s.", "r²SCAN single point with band energies, 3 runs (7 atoms, 81 k-points, bands at 47 k-points): 8 to 9 s each on 4 vCPUs (AMD EPYC), summing to 26 s.", "Together these used 12 vCPU-minutes."]}}